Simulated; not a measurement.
{"formula": "BiInS", "space_group": "C2/m", "property": "effective masses", "method": {"name": "r²SCAN+rVV10 without spin–orbit coupling or phonons, as the bare bands' conductivity masses, averaged over each edge's carriers at 300 K", "program": "The DFT code and BoltzTraP2 26.3.1", "known_error": "In our tests on two lead chalcogenides, of whose gaps spin–orbit coupling takes much, masses without it were about four times the measured ones or more."}, "notes": ["The layers lie in the bc plane.", "A carrier's mass is the harmonic mean over directions.", "The distance to the next band is the least at one k-point, among the states within 0.1 eV of the edge.", "Coordinates of k are in the reciprocal axes of the conventional cell.", "The remaining notes are on the crystal's structure and ground state.", "The ground state's two gaps alone don't show whether spin–orbit coupling has inverted the bands.", "Without spin–orbit coupling, the gap in r²SCAN+rVV10 of a compound of Pb, Bi or Po can be far wider than the real one, as it is in PbTe and Bi₂Te₃.", "With spin–orbit coupling a gap in r²SCAN+rVV10 is usually too narrow, unless the bands are inverted, so it needn't be nearer the real one than the gap without."], "caution": "Some of these results are doubtful; see the notes after them.", "structure": {"cell": {"a": 12.484, "b": 4.084, "c": 7.803, "beta": 115.59}, "sites": [["Bi", "4i", 0.1512, 0, 0.4435], ["In", "4i", 0.1706, 0, 0.0924], ["S", "4i", 0.3873, 0, 0.1292]], "relaxed_in": "r²SCAN+rVV10", "starting_structure": "a calculated one from the Alexandria database"}, "values": {"electron_mass_mₑ": 0.16, "electron_masses_by_direction_mₑ": {"along b": 0.13, "normal to the ab plane": 0.13, "along a": 0.31}, "electron_mass_within_layers_mₑ": 0.14, "electron_density_of_states_mass_mₑ": 0.25, "effective_density_of_conduction_states_at_300_K_per_cm3": 3.2e+18, "conduction_bottom_at": "near k = (0.59, 0, 0.11)", "distance_to_the_next_conduction_band_eV": 0.67, "hole_mass_mₑ": 0.33, "hole_masses_by_direction_mₑ": {"along b": 0.12, "at 3° from the normal to the ab plane": 2.0, "at 3° from a": 11}, "hole_mass_within_layers_mₑ": 0.22, "hole_density_of_states_mass_mₑ": 1.7, "effective_density_of_valence_states_at_300_K_per_cm3": 5.3e+19, "valence_top_at": "near k = (0.59, 0, 0.11)", "distance_to_the_next_valence_band_eV": 0.15}, "ground_state": {"method": "r²SCAN+rVV10", "program": "dft", "energy_above_hull_meV_per_atom": 50, "magnetic_order": "none"}, "notes_on_the_results": {"notes": ["Spin–orbit coupling, which is left out, takes much of HSE06's gap, so the real masses may be far from these, and even several times lighter.", "Spin–orbit coupling may invert these bands, which would make these masses false.", "The remaining notes are on the crystal's structure and ground state.", "The crystal lies 50 meV per atom above another structure of this formula, one built by analogy with a form of BiInTe, in space group Pnma."]}, "run_times": {"this_property": ["r²SCAN+rVV10 single point with band energies, 2 runs (6 atoms, 120 k-points): 9 s (bands at 1 k-point) and 14 s (bands at 86 k-points) on 4 vCPUs (AMD EPYC).", "r²SCAN+rVV10 single point with band energies, 4 runs (6 atoms, 120 k-points): from 6 s (bands at 274 k-points) to 29 s (bands at 320 k-points) on 16 vCPUs, summing to 49 s.", "BoltzTraP2, band interpolation and Boltzmann transport (6 atoms, 3 bands, 581 irreducible k-points): 5 s on 4 vCPUs (Intel Xeon).", "Together these used 15 vCPU-minutes."]}}